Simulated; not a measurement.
{"material": "amorphous Ga₂Ti₂O₇ on monolayer MoSe₂", "family": "amorphous insulators on monolayer channels", "design": {"channel": "MoSe2", "host": "Ga", "guest": "Ti", "share": 0.5, "nitrogen": 0}, "what": "one periodic stack of amorphous Ga₂Ti₂O₇ and monolayer MoSe₂, with two interfaces", "formula": "Ga24Mo12Ti24H8O88Se24", "method": "A stack is periodic, with one perfect trigonal prismatic sheet of 12 formula units between the two faces of a film of the insulator. The film was melted and quenched alone by the learned potential PET-MAD, with every mass set to 25 u, and four hydrogens on each face, which extra anions balance (two H₂O in an oxide). Restraints kept it within 21 Å, the anions apart, and each hydrogen on an anion near its face. That potential, with D3's dispersion, laid the sheet on the film and set the stack's height. Then r²SCAN+rVV10 relaxed its atoms for up to about eight steps at Γ, and r²SCAN at one other k-point lined up the sheet and the film's middle by the potentials at their atoms. The insulator's edges are medians over 6 cells of the glass alone, which PET-MAD quenched and r²SCAN relaxed. They are from PBE0 with 1/ε∞ of exact exchange, in one snapshot of PET-MAD's zero-point and 300 K vibrations. The sheet is cut from the 2H crystal, as r²SCAN+rVV10 relaxes that. Its edges are the free sheet's in HSE06, each moved as spin–orbit coupling moves r²SCAN's. The code is our DFT code, but for the crystal, the spin–orbit shifts and the glass's ε∞, which are VASP's.", "check_against_measurements": {"summary": "This method failed its check, against 20 barriers for holes by photoemission on MoS₂ and WS₂ of one or more layers. A change of insulator was 1.31 eV off (root mean square), where 0.5 was allowed and predicting no change gives 1.28. The values were 1.0 eV off, and the worst, one each of TiO₂ and ZnO, 2.5 eV. Three changes of channel on silica were 0.95 eV off, against 0.57. Six conduction edges by internal photoemission were from 0.4 eV too low to 1.4 eV too high. These figures are from before hydrogen was tethered to the anions in the melt. The channel's gap, which the barrier for electrons subtracts, is unchecked, as are the density, the permittivity and the bonds.", "properties": {}}, "caveats": ["The barriers rest on the dipoles of the film's faces, which the potential and the assumed amount of hydrogen set, and the standard errors leave that out. The potential feels no long-range field, and nothing keeps a film unpolarised. So a stack's barriers are for the film's middle, between faces whose own can differ by 2 eV. An insulator that is grown on a sheet may meet it quite differently, and its screening of the sheet's gap isn't included.", "A stack has a gap if r²SCAN gives it over 0.3 eV at its one k-point. The others are averaged in, and the mean is unsound if they are the majority.", "By our own rule, a cell is partly crystallised if its cations' strongest Bragg peak is over half a perfect crystal's. Glassy ones have 0.15 to 0.4 of it, and some lie between.", "The hybrid's gaps of these glasses can miss those of real films by about 2 eV either way. Silica's is 9.9 eV against a measured 8.9 (Afanas'ev and Stesmans, 2000).", "The quick quench leaves defects in some films, such as molecules of water, or silicon with under four anions."], "this_stack": {"electron_barrier_ev": 0.995, "hole_barrier_ev": 2.568, "r2scan_gap_at_one_k_point_ev": 1.997}, "mean_of_all_stacks": {"electron_barrier_ev": 0.623, "hole_barrier_ev": 2.94, "percent_with_a_gap": 100.0}, "partly_crystallised": false, "strongest_bragg_peak_of_the_cations": 0.251, "closest_pair_across_without_hydrogen": {"atoms": "Se–O", "angstrom": 3.05}, "hydrogens_on_no_anion": 0, "oxygens_with_two_or_more_hydrogens": 1, "quench_ps": 15.3, "structure_from_learned_potential": {"lattice_angstrom": [[11.46, 0.0, 0.0], [-5.73, 9.924, 0.0], [0.0, 0.0, 25.368]], "sites_fractional": [["Mo", 0.1768, 0.666, 0.057], ["Se", 0.8422, 0.3317, 0.9918], ["Se", 0.8424, 0.3322, 0.1224], ["Mo", 0.3447, 0.9984, 0.058], ["Se", 0.0098, 0.6657, 0.9916], ["Se", 0.01, 0.6669, 0.1214], ["Mo", 0.1754, 0.166, 0.0572], ["Se", 0.8413, 0.8318, 0.9924], ["Se", 0.8425, 0.8316, 0.1226], ["Mo", 0.3431, 0.4994, 0.0567], ["Se", 0.0087, 0.1652, 0.9919], ["Se", 0.009, 0.1655, 0.1228], ["Mo", 0.5109, 0.8319, 0.0582], ["Se", 0.1751, 0.4985, 0.9917], ["Se", 0.1759, 0.4986, 0.122], ["Mo", 0.5094, 0.3318, 0.057], ["Se", 0.1803, 0.0005, 0.9935], ["Se", 0.1758, 0.9993, 0.1227], ["Mo", 0.6753, 0.6648, 0.0574], ["Se", 0.3426, 0.332, 0.9915], ["Se", 0.3426, 0.3325, 0.1211], ["Mo", 0.8424, 0.9988, 0.0576], ["Se", 0.51, 0.6662, 0.9919], ["Se", 0.5093, 0.6639, 0.1229], ["Mo", 0.6765, 0.1648, 0.0575], ["Se", 0.3453, 0.8324, 0.9928], ["Se", 0.3428, 0.8313, 0.1232], ["Mo", 0.8426, 0.4985, 0.0569], ["Se", 0.5098, 0.1645, 0.9919], ["Se", 0.5099, 0.1656, 0.1224], ["Mo", 0.0094, 0.8326, 0.0571], ["Se", 0.6758, 0.4984, 0.9918], ["Se", 0.6757, 0.4984, 0.1221], ["Mo", 0.0082, 0.3312, 0.0573], ["Se", 0.676, 0.9984, 0.9922], ["Se", 0.6769, 0.9988, 0.1232], ["O", 0.5367, 0.6466, 0.4553], ["O", 0.1992, 0.641, 0.3073], ["O", 0.7285, 0.0098, 0.7272], ["O", 0.5049, 0.0678, 0.6961], ["Ga", 0.7294, 0.8107, 0.7073], ["O", 0.2746, 0.5858, 0.737], ["O", 0.8548, 0.6439, 0.5931], ["Ti", 0.4295, 0.6109, 0.7714], ["O", 0.9012, 0.3883, 0.5521], ["O", 0.4454, 0.5053, 0.679], ["Ga", 0.7943, 0.216, 0.5192], ["O", 0.4143, 0.4212, 0.3409], ["O", 0.3642, 0.6664, 0.3912], ["Ga", 0.869, 0.0325, 0.3787], ["O", 0.0016, 0.7155, 0.7471], ["Ti", 0.9893, 0.0344, 0.5095], ["O", 0.4281, 0.8926, 0.2664], ["O", 0.4785, 0.471, 0.7784], ["O", 0.3538, 0.9244, 0.3662], ["O", 0.0441, 0.9369, 0.8856], ["Ga", 0.4479, 0.1838, 0.6673], ["O", 0.7128, 0.0525, 0.6169], ["O", 0.6129, 0.1728, 0.3575], ["Ti", 0.9908, 0.8238, 0.3199], ["O", 0.1796, 0.1898, 0.5063], ["Ti", 0.8093, 0.5347, 0.2857], ["Ti", 0.8171, 0.3021, 0.3786], ["O", 0.5096, 0.541, 0.5726], ["O", 0.3184, 0.5919, 0.5445], ["Ga", 0.8203, 0.6205, 0.7676], ["Ga", 0.8747, 0.5383, 0.5441], ["Ti", 0.4799, 0.9362, 0.522], ["Ti", 0.3537, 0.5127, 0.6189], ["Ga", 0.1532, 0.3061, 0.4445], ["O", 0.0216, 0.8842, 0.6614], ["Ga", 0.3625, 0.8082, 0.8357], ["O", 0.8194, 0.7156, 0.8275], ["O", 0.4022, 0.674, 0.8337], ["Ga", 0.1242, 0.8041, 0.509], ["O", 0.5886, 0.6656, 0.3639], ["Ga", 0.267, 0.824, 0.3043], ["Ga", 0.55, 0.4023, 0.5707], ["O", 0.8887, 0.8909, 0.7479], ["O", 0.4541, 0.2715, 0.729], ["O", 0.6958, 0.0879, 0.2529], ["Ti", 0.6848, 0.1031, 0.6801], ["O", 0.0951, 0.9759, 0.7978], ["O", 0.8316, 0.7362, 0.2833], ["O", 0.5255, 0.3437, 0.8652], ["O", 0.7736, 0.8497, 0.6358], ["Ti", 0.4538, 0.3442, 0.2885], ["O", 0.2655, 0.3202, 0.6116], ["Ti", 0.1715, 0.5583, 0.3695], ["O", 0.3437, 0.3379, 0.2366], ["O", 0.6791, 0.9267, 0.3491], ["O", 0.347, 0.3878, 0.4483], ["Ti", 0.2325, 0.1761, 0.5776], ["Ga", 0.8307, 0.3605, 0.7549], ["O", 0.8773, 0.1941, 0.3652], ["O", 0.7172, 0.6346, 0.7119], ["Ga", 0.6487, 0.6799, 0.2952], ["Ga", 0.3517, 0.2332, 0.4688], ["Ga", 0.338, 0.8131, 0.4232], ["Ga", 0.6145, 0.9203, 0.2804], ["O", 0.851, 0.0912, 0.528], ["O", 0.0466, 0.0522, 0.5803], ["O", 0.7942, 0.3707, 0.3078], ["O", 0.7828, 0.9083, 0.4352], ["O", 0.9488, 0.6331, 0.3296], ["Ga", 0.6733, 0.3662, 0.4577], ["O", 0.7756, 0.211, 0.799], ["Ga", 0.0864, 0.9905, 0.4124], ["O", 0.0076, 0.492, 0.7514], ["O", 0.1022, 0.8545, 0.5754], ["Ti", 0.6163, 0.8143, 0.4118], ["O", 0.2704, 0.0963, 0.4166], ["Ti", 0.1049, 0.4748, 0.5488], ["O", 0.5062, 0.2517, 0.4342], ["O", 0.2013, 0.416, 0.3823], ["Ga", 0.3869, 0.9897, 0.7567], ["Ga", 0.4563, 0.286, 0.8009], ["Ti", 0.4305, 0.116, 0.3766], ["O", 0.9863, 0.9806, 0.3476], ["O", 0.961, 0.6485, 0.4845], ["O", 0.8371, 0.4989, 0.877], ["O", 0.0885, 0.3787, 0.4912], ["O", 0.5972, 0.7687, 0.2519], ["O", 0.7871, 0.2746, 0.6897], ["O", 0.3637, 0.0952, 0.811], ["O", 0.144, 0.8723, 0.2851], ["O", 0.723, 0.4378, 0.7629], ["O", 0.982, 0.4627, 0.3868], ["O", 0.0577, 0.9286, 0.483], ["O", 0.6284, 0.5054, 0.2814], ["O", 0.2673, 0.8017, 0.7735], ["Ti", 0.7414, 0.9364, 0.5767], ["Ti", 0.9218, 0.821, 0.5983], ["O", 0.6048, 0.1053, 0.5289], ["O", 0.4101, 0.2527, 0.5386], ["O", 0.3915, 0.1747, 0.32], ["O", 0.3085, 0.0897, 0.6212], ["O", 0.5733, 0.7521, 0.7449], ["Ti", 0.9597, 0.6191, 0.4095], ["Ti", 0.4125, 0.527, 0.3959], ["O", 0.1248, 0.6428, 0.5499], ["O", 0.2431, 0.9734, 0.7121], ["Ga", 0.1989, 0.9048, 0.6392], ["O", 0.5159, 0.9645, 0.8042], ["O", 0.7782, 0.4939, 0.4093], ["Ti", 0.5577, 0.4635, 0.7087], ["O", 0.0242, 0.122, 0.4323], ["O", 0.7994, 0.9707, 0.836], ["O", 0.4096, 0.6906, 0.6373], ["O", 0.7714, 0.2739, 0.4527], ["Ti", 0.9055, 0.8955, 0.824], ["O", 0.8409, 0.864, 0.5411], ["O", 0.2669, 0.8588, 0.8784], ["O", 0.6898, 0.4366, 0.5242], ["O", 0.1872, 0.7349, 0.6623], ["O", 0.3043, 0.887, 0.485], ["Ga", 0.4916, 0.6497, 0.5226], ["O", 0.5761, 0.8351, 0.5446], ["O", 0.1572, 0.6788, 0.4169], ["O", 0.1702, 0.4881, 0.6174], ["O", 0.5138, 0.8831, 0.4506], ["Ga", 0.2073, 0.9625, 0.849], ["O", 0.0204, 0.8059, 0.3933], ["O", 0.8686, 0.5331, 0.22], ["O", 0.5623, 0.3581, 0.6402], ["Ti", 0.1546, 0.6429, 0.7321], ["Ti", 0.7032, 0.0347, 0.7978], ["Ti", 0.2785, 0.706, 0.6062], ["O", 0.3736, 0.8807, 0.583], ["Ti", 0.0578, 0.889, 0.7321], ["Ga", 0.6541, 0.2003, 0.2841], ["O", 0.556, 0.2612, 0.245], ["H", 0.605, 0.3077, 0.2136], ["H", 0.2881, 0.3785, 0.2392], ["H", 0.9455, 0.5208, 0.2168], ["H", 0.415, 0.8727, 0.2291], ["H", 0.8333, 0.5807, 0.872], ["H", 0.0212, 0.8978, 0.9204], ["H", 0.5461, 0.4361, 0.8673], ["H", 0.745, 0.4279, 0.8714]]}, "structure_after_r2scan": {"lattice_angstrom": [[11.46, 0.0, 0.0], [-5.73, 9.924, 0.0], [0.0, 0.0, 25.368]], "sites_fractional": [["Mo", 0.2189, 0.6182, 0.057], ["Se", 0.8844, 0.2844, 0.992], ["Se", 0.8832, 0.2847, 0.1233], ["Mo", 0.3848, 0.951, 0.0573], ["Se", 0.0515, 0.6187, 0.9917], ["Se", 0.0527, 0.6179, 0.122], ["Mo", 0.2174, 0.1183, 0.0578], ["Se", 0.8831, 0.7842, 0.993], ["Se", 0.8839, 0.7841, 0.1234], ["Mo", 0.3847, 0.451, 0.0574], ["Se", 0.0503, 0.1191, 0.9928], ["Se", 0.0513, 0.1187, 0.1238], ["Mo", 0.5516, 0.7843, 0.0579], ["Se", 0.2175, 0.4506, 0.992], ["Se", 0.2188, 0.4522, 0.123], ["Mo", 0.5498, 0.2826, 0.0559], ["Se", 0.2187, 0.9523, 0.9927], ["Se", 0.2182, 0.9515, 0.1233], ["Mo", 0.7164, 0.6169, 0.0577], ["Se", 0.3825, 0.2836, 0.9913], ["Se", 0.3859, 0.2841, 0.1223], ["Mo", 0.8841, 0.9519, 0.0582], ["Se", 0.5508, 0.6177, 0.992], ["Se", 0.5508, 0.6171, 0.1237], ["Mo", 0.7173, 0.1176, 0.0574], ["Se", 0.3858, 0.7848, 0.9917], ["Se", 0.3847, 0.7848, 0.1231], ["Mo", 0.8843, 0.4511, 0.0572], ["Se", 0.5509, 0.116, 0.991], ["Se", 0.5507, 0.1179, 0.1227], ["Mo", 0.0513, 0.7848, 0.0577], ["Se", 0.7178, 0.4515, 0.9914], ["Se", 0.7149, 0.448, 0.1219], ["Mo", 0.0508, 0.2852, 0.0581], ["Se", 0.7179, 0.9509, 0.9922], ["Se", 0.7173, 0.9517, 0.1237], ["O", 0.5103, 0.6547, 0.4556], ["O", 0.1781, 0.659, 0.3042], ["O", 0.7255, 0.0176, 0.7255], ["O", 0.5023, 0.0819, 0.6968], ["Ga", 0.7288, 0.8246, 0.7105], ["O", 0.2722, 0.5905, 0.7309], ["O", 0.8396, 0.6521, 0.5955], ["Ti", 0.4277, 0.6139, 0.7678], ["O", 0.8841, 0.3872, 0.5532], ["O", 0.4507, 0.5279, 0.6884], ["Ga", 0.7765, 0.2212, 0.5194], ["O", 0.3968, 0.437, 0.3387], ["O", 0.3468, 0.6818, 0.3878], ["Ga", 0.8486, 0.0461, 0.3803], ["O", 0.9967, 0.7252, 0.752], ["Ti", 0.9837, 0.0579, 0.5149], ["O", 0.4099, 0.9015, 0.2657], ["O", 0.4833, 0.4774, 0.782], ["O", 0.3395, 0.9428, 0.3664], ["O", 0.0513, 0.9544, 0.8871], ["Ga", 0.4404, 0.1947, 0.6679], ["O", 0.6893, 0.0492, 0.6164], ["O", 0.5976, 0.1929, 0.3582], ["Ti", 0.9721, 0.8389, 0.3221], ["O", 0.1713, 0.2034, 0.5111], ["Ti", 0.7951, 0.5531, 0.2851], ["Ti", 0.8003, 0.319, 0.3797], ["O", 0.4818, 0.5459, 0.5733], ["O", 0.2891, 0.6268, 0.534], ["Ga", 0.8189, 0.6252, 0.7764], ["Ga", 0.8802, 0.5545, 0.5478], ["Ti", 0.4615, 0.9405, 0.5229], ["Ti", 0.3511, 0.5158, 0.6307], ["Ga", 0.1334, 0.3224, 0.4389], ["O", 0.0167, 0.8879, 0.6624], ["Ga", 0.3587, 0.8113, 0.833], ["O", 0.8159, 0.7417, 0.8284], ["O", 0.389, 0.671, 0.8291], ["Ga", 0.1069, 0.8314, 0.5058], ["O", 0.5721, 0.6777, 0.3647], ["Ga", 0.2514, 0.8438, 0.3044], ["Ga", 0.5451, 0.4208, 0.5718], ["O", 0.893, 0.9124, 0.7481], ["O", 0.4507, 0.2815, 0.7298], ["O", 0.6803, 0.1028, 0.2556], ["Ti", 0.677, 0.1099, 0.6795], ["O", 0.0972, 0.9878, 0.7981], ["O", 0.8126, 0.7521, 0.2855], ["O", 0.5623, 0.36, 0.8615], ["O", 0.7633, 0.8554, 0.6375], ["Ti", 0.4354, 0.3588, 0.2863], ["O", 0.2693, 0.3246, 0.6218], ["Ti", 0.154, 0.5756, 0.3661], ["O", 0.3261, 0.3544, 0.2342], ["O", 0.6587, 0.9401, 0.3507], ["O", 0.3236, 0.3983, 0.4459], ["Ti", 0.2288, 0.1876, 0.5813], ["Ga", 0.8264, 0.3696, 0.7463], ["O", 0.8593, 0.2088, 0.3672], ["O", 0.7184, 0.6508, 0.7183], ["Ga", 0.6294, 0.6916, 0.2953], ["Ga", 0.3368, 0.2513, 0.4703], ["Ga", 0.3211, 0.8273, 0.4227], ["Ga", 0.596, 0.9346, 0.2817], ["O", 0.8363, 0.0983, 0.53], ["O", 0.0403, 0.071, 0.5849], ["O", 0.7787, 0.389, 0.3073], ["O", 0.7635, 0.9187, 0.4357], ["O", 0.9301, 0.6495, 0.3314], ["Ga", 0.6599, 0.3798, 0.4609], ["O", 0.7624, 0.2213, 0.7913], ["Ga", 0.0704, 0.0096, 0.413], ["O", 0.0027, 0.4986, 0.7463], ["O", 0.0903, 0.8648, 0.5751], ["Ti", 0.5978, 0.8249, 0.4125], ["O", 0.2552, 0.1139, 0.4175], ["Ti", 0.0876, 0.473, 0.5503], ["O", 0.4919, 0.2692, 0.4361], ["O", 0.1823, 0.4318, 0.3785], ["Ga", 0.3819, 0.9983, 0.7565], ["Ga", 0.4596, 0.2958, 0.8021], ["Ti", 0.4149, 0.135, 0.3774], ["O", 0.9668, 0.996, 0.3494], ["O", 0.9532, 0.6656, 0.4854], ["O", 0.8279, 0.5159, 0.8426], ["O", 0.0701, 0.3839, 0.4904], ["O", 0.5773, 0.782, 0.2533], ["O", 0.7859, 0.2835, 0.6819], ["O", 0.3631, 0.1064, 0.8121], ["O", 0.1266, 0.8913, 0.2878], ["O", 0.7168, 0.447, 0.7514], ["O", 0.9665, 0.4785, 0.3865], ["O", 0.044, 0.9487, 0.4833], ["O", 0.6114, 0.5193, 0.2801], ["O", 0.2667, 0.8081, 0.7703], ["Ti", 0.725, 0.9373, 0.5772], ["Ti", 0.9097, 0.8281, 0.6013], ["O", 0.5874, 0.1089, 0.5293], ["O", 0.4028, 0.2731, 0.5398], ["O", 0.3755, 0.192, 0.3204], ["O", 0.3051, 0.0964, 0.6205], ["O", 0.5706, 0.7651, 0.7471], ["Ti", 0.9445, 0.6345, 0.41], ["Ti", 0.3941, 0.5417, 0.3941], ["O", 0.0793, 0.6273, 0.5613], ["O", 0.2395, 0.9817, 0.7115], ["Ga", 0.1929, 0.9105, 0.6384], ["O", 0.5114, 0.9712, 0.8029], ["O", 0.7636, 0.5034, 0.4109], ["Ti", 0.5699, 0.4747, 0.7118], ["O", 0.0089, 0.1378, 0.4346], ["O", 0.8022, 0.9944, 0.8344], ["O", 0.4012, 0.6971, 0.6313], ["O", 0.7543, 0.2838, 0.4537], ["Ti", 0.9091, 0.9179, 0.8247], ["O", 0.837, 0.879, 0.5436], ["O", 0.2643, 0.8626, 0.8759], ["O", 0.6866, 0.4541, 0.527], ["O", 0.1779, 0.7388, 0.6619], ["O", 0.2861, 0.8976, 0.4854], ["Ga", 0.459, 0.6534, 0.5231], ["O", 0.5603, 0.8402, 0.5439], ["O", 0.1414, 0.6951, 0.4143], ["O", 0.1709, 0.4875, 0.6152], ["O", 0.4941, 0.8929, 0.4513], ["Ga", 0.2072, 0.9722, 0.8501], ["O", 0.0036, 0.8227, 0.3955], ["O", 0.8767, 0.5735, 0.2223], ["O", 0.555, 0.3739, 0.6416], ["Ti", 0.1541, 0.6501, 0.7295], ["Ti", 0.6986, 0.0458, 0.7957], ["Ti", 0.263, 0.7064, 0.6026], ["O", 0.3519, 0.8854, 0.5835], ["Ti", 0.0532, 0.8966, 0.7337], ["Ga", 0.6387, 0.2176, 0.2846], ["O", 0.5386, 0.2737, 0.2443], ["H", 0.586, 0.3181, 0.2123], ["H", 0.2696, 0.3943, 0.2373], ["H", 0.9613, 0.5736, 0.2233], ["H", 0.3911, 0.8526, 0.2327], ["H", 0.8552, 0.5682, 0.8746], ["H", 0.0245, 0.9057, 0.9201], ["H", 0.5587, 0.4398, 0.8705], ["H", 0.7331, 0.4452, 0.8492]]}, "definitions": "The barrier for holes is the channel's valence edge less the insulator's, and that for electrons is the insulator's conduction edge less the channel's. By our own rule, the glass's valence edge passes over one filled level for every 20 anions, which in oxides usually puts it 0.2 to 0.7 eV under the highest, and with nitrogen can put it further. Its conduction edge passes over up to as many empty levels that are spread over fewer than ten atoms.", "run_times": ["r²SCAN and HSE06 on the channel in our DFT code, 2 runs (3 to 12 atoms): 10 to 58 s each on 16 vCPUs (AMD EPYC).", "melt, quench and vibrations of the glass with PET-MAD, 6 runs (110 atoms): 2,395 to 4,242 s each on 4 vCPUs (AMD EPYC).", "r²SCAN relaxation of the glass in our DFT code, 6 runs (110 atoms): 220 to 949 s each on 16 vCPUs (AMD EPYC, Intel Xeon).", "levels of the glass in our DFT code, once with HSE06 and twice with dielectric-dependent PBE0, 6 runs (110 atoms): 337 to 811 s each on 16 vCPUs (AMD EPYC, Intel Xeon).", "melt and quench of the film with PET-MAD, 16 runs (144 atoms): 2,376 to 3,022 s each on 4 vCPUs (AMD EPYC).", "relaxation of the sheet on the film with PET-MAD and D3, 16 runs (180 atoms): 436 to 710 s each on 4 vCPUs (AMD EPYC).", "r²SCAN+rVV10 relaxation of the stack in our DFT code, 16 runs (180 atoms): 80 to 238 s each on 16 vCPUs (AMD EPYC, Intel Xeon)."]}